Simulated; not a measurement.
{"formula": "YCu3O4", "space_group": "Pm-3n", "property": "magnetic ordering temperature, exchange couplings and magnons", "method": {"name": "r²SCAN linear response, with a classical Monte Carlo", "program": "The DFT code and UppASD 6.0.2"}, "notes": ["These values belong to the calculated collinear order, which may well not be the real one, and another order would have others.", "The spins are turned slightly, with all the electrons free to relax, and the energy is mapped on E = −Σ J e·e over pairs of unit vectors, so a positive J favours parallel spins.", "The response leaves out the U with which the crystal was relaxed.", "The model leaves out anisotropy, which can hold a collinear order against a small gain.", "The Curie–Weiss temperature is much rougher than an ordering temperature, and can have the wrong sign where couplings compete.", "A coupling's neighbours are the number of such pairs that an atom of its first site has, on average.", "The remaining notes are on the crystal's structure and ground state.", "r²SCAN+U can choose the wrong magnetic order, or give one to a crystal that really has none."], "caution": "Some of these results are doubtful; see the notes after them.", "values": {"curie_temperature_K": null, "mean_field_temperature_K": null, "curie_weiss_temperature_K": 7.5, "model_keeps_the_order": false, "magnon_bandwidth_meV": null, "mean_spins_with_what_they_induce_μB": {"Cu": 0.67}, "chief_couplings": [{"pair": "Cu–Cu", "distance_Å": 2.81, "neighbours": 2, "J_meV": -7.04}, {"pair": "Cu–Cu", "distance_Å": 3.44, "neighbours": 8, "J_meV": 5.43}, {"pair": "Cu–Cu", "distance_Å": 5.25, "neighbours": 16, "J_meV": 0.32}, {"pair": "Cu–Cu", "distance_Å": 5.61, "neighbours": 4, "J_meV": -3.07}, {"pair": "Cu–Cu", "distance_Å": 5.61, "neighbours": 2, "J_meV": 0.21}, {"pair": "Cu–Cu", "distance_Å": 6.27, "neighbours": 4, "J_meV": -3.17}, {"pair": "Cu–Cu", "distance_Å": 6.27, "neighbours": 4, "J_meV": -0.12}, {"pair": "Cu–Cu", "distance_Å": 6.58, "neighbours": 8, "J_meV": -1.09}, {"pair": "Cu–Cu", "distance_Å": 11.57, "neighbours": 4, "J_meV": 1.12}, {"pair": "Cu–Cu", "distance_Å": 11.57, "neighbours": 12, "J_meV": 0.01}]}, "structure": {"cell": {"a": 5.611}, "sites": [["Y", "2a", 0, 0, 0], ["Cu", "6c", 0.25, 0, 0.5], ["O", "8e", 0.25, 0.25, 0.25]], "relaxed_in": "r²SCAN+U (U = 3 eV on Cu)", "starting_structure": "a calculated one from the Alexandria database"}, "ground_state": {"method": "r²SCAN+U", "program": "dft", "energy_above_hull_meV_per_atom": 89, "magnetic_order": "ferromagnetic", "kind_of_order_is_decided_in_this_method": false}, "notes_on_the_results": {"notes": ["An oxide or a halide without a gap is often a false metal, whose couplings can be far from the real crystal's.", "In this calculation it is a metal. The moment on O (0.18 μB) counts as induced, and not as a spin. Induced moments are by Hirshfeld's partitioning.", "All of one atom's couplings add up to: Cu +1.93 meV. The model fades them out between 12 and 24 Å, and each sum is of the faded ones, though the chief couplings are given whole. Couplings that aren't listed change these sums markedly.", "Cooled in UppASD, the model ends in a spiral with a period of about 9.4 Å, 10 meV per spin below this order. That gain is 91.4% of the cooled state's energy. In that state the Cu–Cu pairs at 3.44 Å that are parallel in this order have a mean cosine of +0.22, and the Cu–Cu pairs at 5.61 Å that are parallel in this order have a mean cosine of −0.43.", "In a classical Monte Carlo (UppASD) the cooled state orders at 30 K, against 87 K in mean field. Since that state isn't the collinear order that was calculated, neither of its temperatures is given as a value. Couplings from small turns may not hold so far from the calculated order, so they suggest only that turning some spins would lower it. Moments this small change their size as they turn, which the model leaves out, so the temperatures may be wrong by a factor of two or more.", "The response is on a k-mesh of 500 points, with a smearing of 0.1 eV.", "A metal's distant couplings converge slowly. In our test on 142 metals of up to 16 atoms, by the force theorem, a k-mesh 1.5 times as fine, with the couplings faded out by 36 Å, changed the mean-field temperature by a median 1%. It changed those stiffnesses and magnon speeds that we would give as values by a median 3%, and one in ten by over 14%, and it reversed the order's stability against small turns in 9 of the metals.", "The remaining notes are on the crystal's structure and ground state.", "The magnetic order is undecided, since the lowest states are too close to rank with confidence.", "The crystal comes out as a metal with its U, which suits insulators: a U favours moments, and an order of charges or orbitals that would open a gap can be missed."]}, "run_times": {"this_property": ["r²SCAN single point (16 atoms, 5×5×5 k-mesh, spin-polarised, light settings): 17 s on 4 vCPUs (AMD EPYC).", "r²SCAN single point with exchange couplings (16 atoms, 500 k-points, spin-polarised): 14 min on 4 vCPUs (Intel Xeon).", "UppASD, classical Heisenberg Monte Carlo temperature scan with the model's ground state (6 spins and 5,916 couplings per cell, supercells of some thousands of spins): 9.2 min on 4 vCPUs (AMD EPYC).", "Together these used 92 vCPU-minutes."]}}